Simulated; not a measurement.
{"formula": "PdTaF6", "space_group": "C2/m", "property": "refractive index and optical absorption", "method": {"name": "r²SCAN+rVV10 by independent particles, moved to HSE06's gap, without excitons, local fields, phonons or spin–orbit coupling", "program": "dft", "known_error": "We have no test on magnets, and in our tests on 54 other crystals with direct gaps over 1.2 eV, it missed the refractive index measured below the gap by 3% on average."}, "notes": ["Spin–orbit coupling, which is left out, may change the gap and this spectrum.", "The onsets share the error of HSE06's gap. In our one test on a magnet of a 4d or 5d metal HSE06's gap was about 2 eV wider than the measured one, and in 44 magnetic insulators of 3d metals it missed by 0.7 eV on average.", "The remaining notes are on the crystal's structure and ground state.", "Without a U, the gap in r²SCAN+rVV10 of a compound with moments on an open d shell can be several times too narrow.", "r²SCAN+rVV10 can choose the wrong magnetic order, or give one to a crystal that really has none."], "caution": "Some of these results are doubtful; see the notes after them.", "values": {"refractive_index_at_long_wavelengths": 1.62, "electronic_permittivity": 2.64, "refractive_index_at_589_nm": 1.65, "refractive_index_at_589_nm_by_polarisation": {"at 9° from a": 1.63, "nearly perpendicular to the ab plane": 1.65, "along b": 1.66}, "birefringence_at_long_wavelengths": 0.025, "birefringence_at_589_nm": 0.035, "abbe_number": 34, "onset_of_direct_absorption_at_1_per_μm_eV": 3.45, "onset_above_band_gap_eV": 0.02, "onset_of_direct_absorption_at_10_per_μm_eV": 4.61, "direct_absorption_at_589_nm_per_μm": 0, "efficiency_of_an_ideal_solar_cell_0.5_μm_thick_by_direct_absorption_percent": 0.4}, "structure": {"cell": {"a": 7.681, "b": 6.018, "c": 5.337, "beta": 109.67}, "sites": [["Pd", "2a", 0, 0, 0], ["Ta", "2d", 0, 0.5, 0.5], ["F", "4i", 0.2586, 0, 0.5187], ["F", "8j", 0.072, 0.2773, 0.7723]], "relaxed_in": "r²SCAN+rVV10", "starting_structure": "a calculated one from the Alexandria database"}, "ground_state": {"method": "r²SCAN+rVV10", "program": "dft", "energy_above_hull_meV_per_atom": 96, "magnetic_order": "antiferromagnetic"}, "notes_on_the_results": {"notes": ["Every transition is moved up by 2.05 eV, which makes the least direct gap 3.45 eV, as in HSE06. That is also its band gap, to within 0.02 eV.", "The transition across r²SCAN+rVV10's least direct gap is forbidden or nearly so: its Kane energy 2|p|²/m is under 0.01 eV. No transition at that point up to 3.0 eV higher has a mean Kane energy of 1 eV.", "Some polarisation reaches 1 per μm at 3.45 eV, but from 3.54 to 3.87 eV none does, and only at 4.01 eV do they all. The first polarisation lies at 5° from a and the last at 39° from c, 66° apart. In between, the strongest absorption falls back to 0.00 per μm, at 3.69 eV.", "Up to 10 eV, the mean ε₂, smoothed by 0.1 eV, has 5 peaks, of which the lowest in energy and the most prominent are 0.23 at 4.0 eV, 0.90 at 4.7 eV, 2.2 at 5.7 eV and 6.2 at 9.8 eV.", "The shift exceeds the gap that it corrects, so the strength of the absorption near the edge is uncertain. Where that absorption is strong, the index is uncertain too, even at long wavelengths. In a magnet one shift for all transitions is crude, and those within an ion's own shell, which colour many such crystals, are missing. Local fields would lower the index and the absorption most for light polarised perpendicular to its layers. In our tests on four layered semiconductors, that index less the one within the layers was 0.2 to 0.6 too high, so a large birefringence may be half the real one, and a small one many times too small or of the wrong sign.", "A weaker band lies below the main absorption, and the onset at 1 per μm may be either's.", "The remaining notes are on the crystal's structure and ground state.", "The crystal's relaxation began in space group P-1 with 8 atoms in the primitive cell, and ended within 0.03 Å of the higher symmetry of space group C2/m."]}, "run_times": {"this_property": ["HSE06 single point with band energies (16 atoms, 32 k-points, bands at 6 k-points, spin-polarised): 47 s on 16 vCPUs (AMD EPYC).", "r²SCAN+rVV10 single point with independent-particle optics (16 atoms, 180 k-points, 143 bands, k·p interpolation between the k-points, spin-polarised): 73 s on 16 vCPUs (AMD EPYC).", "r²SCAN+rVV10 single point with independent-particle optics (16 atoms, 180 k-points, 1 k-point for the optics, 42 empty bands, spin-polarised): 42 s on 16 vCPUs (AMD EPYC).", "Together these used 43 vCPU-minutes."]}}